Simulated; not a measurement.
{"formula": "FrVOCl4", "space_group": "C2", "property": "band gap", "method": {"name": "HSE06, without phonons or spin–orbit coupling, but for the values that name the coupling", "program": "dft", "known_error": "In our tests on 25 oxides of early transition metals to which it gave 2 to 4 eV, HSE06 missed the measured gap, mostly an edge of absorption, by 0.4 eV on average, and was usually too wide."}, "notes": ["Coordinates of k are in the reciprocal axes of the conventional cell.", "The remaining notes are on the crystal's structure and ground state.", "Nearly all the compounds of Fr from which the hull is built are copies of like elements' compounds, so a missing competing phase is likelier than usual."], "structure": {"cell": {"a": 11.011, "b": 5.281, "c": 6.979, "beta": 109.84}, "sites": [["Fr", "2a", 0, 0, 0], ["V", "2b", 0, 0.409, 0.5], ["O", "2b", 0, 0.1124, 0.5], ["Cl", "4c", 0.149, 0.5117, 0.3585], ["Cl", "4c", 0.1522, 0.5052, 0.8077]], "relaxed_in": "r²SCAN+U+rVV10 (U = 1 eV on V)", "starting_structure": "a guess, made by putting other elements into another crystal's structure, with its cell estimated from like compounds, by learned potentials and a fit to DFT's volumes"}, "values": {"band_gap_eV": 2.53, "gap_type": "direct", "valence_top_at": "zone-boundary point k = (1, 0, 0)", "conduction_bottom_at": "zone-boundary point k = (1, 0, 0)", "least_direct_gap_eV": 2.53, "band_gap_with_spin_orbit_eV": 2.52}, "ground_state": {"method": "r²SCAN+U+rVV10", "program": "dft", "energy_above_hull_meV_per_atom": 3, "band_gap_eV": 1.56, "band_gap_with_spin_orbit_eV": 1.56, "magnetic_order": "none"}, "notes_on_the_results": {"notes": ["The valence bands are as high at a point near k = (0.75, 0.03, 0), to within 0.01 eV.", "The gap with spin–orbit coupling is HSE06's, less the 0.01 eV that the coupling takes from the gap in r²SCAN on this structure."]}, "run_times": {"this_property": ["HSE06 single point with band energies (7 atoms, 60 k-points, bands at 5 k-points): 25 s on 16 vCPUs (Intel Xeon).", "r²SCAN single point, 2 runs (7 atoms): 17 s (60 k-points) and 30 s (245 k-points) on 4 vCPUs (Intel Xeon).", "r²SCAN single point with band energies, 2 runs (7 atoms, 60 k-points): 16 s (bands at 28 k-points) and 42 s (bands at 106 k-points) on 4 vCPUs (Intel Xeon).", "r²SCAN+SOC single point with band energies (7 atoms, 60 k-points, with a search for the band edges over many further k-points): 2.0 min on 16 vCPUs (Intel Xeon).", "Together these used 46 vCPU-minutes.", "Of these, the runs added for a hybrid functional (methods run: HSE06) used 6.7 vCPU-minutes.", "Of these, the runs added for a study of the band edges with spin–orbit coupling (methods run: r²SCAN, r²SCAN+SOC) used 40 vCPU-minutes.", "A calculation may also rest on runs that weren't added for it."]}}